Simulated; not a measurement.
{"formula": "La2Zn2Al", "space_group": "C2/m", "property": "relaxed structure and formation energy", "method": {"name": "r²SCAN", "program": "dft", "known_error": "On alloys and other crystals with few anions or none in our tests, it missed measured formation enthalpies by 0.05 eV per atom and volumes by 1.5% on average. Its competing phases and elements may have used any of our builds. Put on one zero, their energies agreed within 0.13 meV per atom in nine of ten, but about one magnetic run in fifty ended in another state."}, "notes": ["A learned potential took the relaxation's first steps, and DFT finished it. No distortion of lower symmetry was looked for, except any that an order of spins or orbitals brings, so the crystal may be unstable against one.", "The hull is built from a list of measured and predicted phases of these elements, in the same method. Most of those were relaxed by a learned potential and then loosely by DFT, which in a few left the potential's cell as it was.", "The states at the Fermi level are averaged over about 0.1 eV.", "A label such as La1 counts that element's sites, in the structure's order.", "The formation energy is relative to double hcp La, hcp Zn and fcc Al.", "Our list of phases has no other structure of this formula, so none was compared."], "structure": {"cell": {"a": 10.853, "b": 4.672, "c": 11.201, "beta": 119.06}, "sites": [["La", "4i", 0.0198, 0, 0.3361], ["La", "4i", 0.2034, 0, 0.1103], ["Zn", "4i", 0.3597, 0, 0.4464], ["Zn", "4i", 0.4988, 0, 0.113], ["Al", "4i", 0.2742, 0, 0.651]], "relaxed_in": "r²SCAN", "before_relaxation": {"source": "a calculated one from the Alexandria database", "space_group": "C2/m", "cell": {"a": 10.945, "b": 4.668, "c": 11.141, "beta": 118.66}, "sites": [["La", "4i", 0.0199, 0, 0.3364], ["La", "4i", 0.1997, 0, 0.1075], ["Zn", "4i", 0.3592, 0, 0.4443], ["Zn", "4i", 0.4961, 0, 0.1151], ["Al", "4i", 0.2732, 0, 0.6513]]}}, "values": {"formation_energy_eV_per_atom": -0.398, "energy_above_hull_meV_per_atom": 28, "cohesive_energy_eV_per_atom": 3.28, "band_gap_eV": 0.0, "states_at_fermi_level_per_eV_per_atom": 0.59, "unenhanced_sommerfeld_coefficient_mJ_per_K2_per_mol_of_atoms": 1.4, "density_g_per_cm3": 5.83, "volume_Å3_per_atom": 24.82, "magnetic_order": "none", "dimensions_of_bonding": 3, "is_polar": false, "nearest_neighbours_Å": {"Zn–Zn": 2.54, "Zn–Al": 2.59, "La–Zn": 3.16}, "neighbours": {"La1": "7 Zn at 3.16 to 3.48 Å, 4 Al (2 at 3.19 and 2 at 3.26 Å) and 4 La (3 at 3.90 and 1 at 3.91 Å)", "La2": "6 Zn at 3.19 to 3.35 Å, 2 Al at 3.47 Å and 6 La (3 at 3.87, 2 at 3.90 and 1 at 3.91 Å)", "Zn1": "1 Zn at 2.68 Å, 3 Al (2 at 2.69 and 1 at 2.86 Å) and 6 La at 3.16 to 3.48 Å", "Zn2": "1 Zn at 2.54 Å, 1 Al at 2.59 Å (Zn–Zn–Al 123°) and 7 La (1 at 3.19, 2 at 3.23 and 4 at 3.35 Å)", "Al": "4 Zn (1 at 2.59, 2 at 2.69 and 1 at 2.86 Å) and 6 La (2 at 3.19, 2 at 3.26 and 2 at 3.47 Å)"}, "shortest_distances_of_other_pairs_Å": {"Al–Al": 3.93}, "lowest_mixture_of_other_formulas": [{"formula": "LaZn2", "space_group": "Imma", "share_of_atoms": 0.6, "formation_energy_eV_per_atom": -0.4, "structure_is_from": "the Materials Project"}, {"formula": "LaAl", "space_group": "Cmcm", "share_of_atoms": 0.4, "formation_energy_eV_per_atom": -0.466, "structure_is_from": "the Materials Project"}], "energy_above_that_mixture_meV_per_atom": 28}, "notes_on_the_results": {"notes": ["No lower state came from starting with parallel or opposed spins."]}, "run_times": {"relaxation_and_ground_state": ["The learned potential PET-MAD, first guess at the structure, which DFT may not use (10 atoms): 14 s on 4 vCPUs (AMD EPYC).", "r²SCAN single point, 2 runs (10 atoms): 14 s (128 k-points, light settings) and 40 s (40 k-points, spin-polarised) on 4 vCPUs (AMD EPYC).", "r²SCAN single point, 9 runs: from 10 s to 28 s (both of those: 10 atoms, 128 k-points, spin-polarised, light settings) on 16 vCPUs (AMD EPYC), summing to 2.5 min.", "r²SCAN relaxation (10 atoms, 196 k-points, 8 steps): 19 s on 16 vCPUs (AMD EPYC).", "r²SCAN single point with band energies (10 atoms, 240 k-points, bands at 298 k-points): 18 s on 16 vCPUs (AMD EPYC).", "Together these used 55 vCPU-minutes."]}}